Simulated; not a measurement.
{"formula": "YS", "space_group": "Fm-3m", "property": "orbital make-up of the electronic states", "method": {"name": "r²SCAN, with Löwdin's projections of the states", "program": "our DFT code", "known_error": "In our tests on 61 crystals, our DFT code and VASP agreed within 0.05 eV on a centre and 1 point on a share nine times in ten, but another choice of orbitals often changes a share by 10 to 60% of itself, and typically moves a centre by 0.1 eV, or by 0.3 for an early metal's d and 0.7 for a metal's p."}, "notes": ["Our DFT code projects the states on free atoms' orbitals, made orthogonal by Löwdin's method, and our own script averages over energy, so counts and shares are approximate.", "A shell's centre is the mean energy of the middle 80% of its filled states, over all its element's atoms, and its marks are the means around their 10% and 90% points. Its count includes its share of the bonds, so a formally empty shell has one too.", "Energies are from the Fermi level, and states are counted down to −17 eV. A shell may have gaps between its marks, so its centre is a mean and needn't be a level. Weight in a distant band can pull a mark far out, and the centre too.", "Densities of states are of both spins, and are converged to about 5%, except beside narrow peaks and in dips. Those at the Fermi level are averaged over about 0.1 eV, so beside a steep edge they take in its tail.", "The rest of the states lies in shells that aren't named, such as most elements' outer s, or in no orbital, as between the atoms. Most metals' empty p shells aren't projected on, so their neighbours' counts and shares take in part of that weight.", "The d shell of Y is wide enough to take in part of the neighbours' states, so its weight in the filled states and at the Fermi level can be too high."], "structure": {"cell": {"a": 5.526}, "sites": [["Y", "4a", 0, 0, 0], ["S", "4b", 0.5, 0.5, 0.5]], "relaxed_in": "r²SCAN", "starting_structure": "a measured one from the Crystallography Open Database"}, "values": {"filled_shells": {"Y 4d": {"electrons_per_atom": 2.2, "centre_eV": null, "lower_mark_eV": null, "upper_mark_eV": -0.3}, "S 3p": {"electrons_per_atom": 4.6, "centre_eV": -5.61, "lower_mark_eV": -6.7, "upper_mark_eV": -4.7}}, "states_at_the_fermi_level_per_eV_per_atom": 0.45, "mean_states_per_eV_per_atom_in_ranges_from_the_fermi_level": {"−1.5 to 0 eV": 0.28, "−0.3 to 0 eV": 0.43, "0 to 0.3 eV": 0.46, "0 to 1.5 eV": 0.58}, "shares_at_the_fermi_level_percent": {"Y 4d": 82, "S 3p": 9, "the rest": 9}, "states_at_the_fermi_level_per_eV_per_atom_of_its_element": {"Y 4d": 0.74, "S 3p": 0.078}}, "ground_state": {"method": "r²SCAN", "program": "our DFT code", "energy_above_hull_meV_per_atom": 0, "magnetic_order": "none"}, "notes_on_the_results": {"notes": ["Part of Y 4d lies far down, among the s bands, which pull its lower mark down to −11.6 eV, and can pull its centre too, which comes out at −4.18 eV, so neither is given as a value.", "Within 1.5 eV of the Fermi level the density of states, per eV and atom and averaged over about 0.1 eV, is highest (0.74) at +1.40 eV. Within 1.5 eV of the Fermi level it is lowest (0.15) at the lower end of that range."]}, "run_times": {"this_property": ["Our DFT code, r²SCAN single point with density of states (2 atoms, 11×11×11 k-mesh, 21×21×21 k-mesh for the density of states): 2 s on 4 vCPUs (AMD EPYC)."]}}